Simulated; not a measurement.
{"title": "A matched pair for the selective deposition of Ru: Ru(EtCp)(NC₄H₄), with no inhibitor, on oxidised TiN and on SiO₂", "precursor": "Ru(EtCp)(NC₄H₄) [(ethylcyclopentadienyl)(pyrrolyl)ruthenium]", "co-reactant": "H₂ [hydrogen]", "series": ["Selective deposition: Ru(EtCp)(NC₄H₄) [(ethylcyclopentadienyl)(pyrrolyl)ruthenium], with no inhibitor, on two surfaces. The first is each member in turn, and the second is amorphous SiO₂ with 4.1 OH per nm²", "Selective deposition: each precursor, with no inhibitor, on two surfaces. The first is TiN(111), with a full layer of O in the places of the next N, and H on one O in three, and the second is amorphous SiO₂ with 4.1 OH per nm²"], "method": "Plane-wave PAW DFT, on periodic slabs. Learned potentials quenched any glass and proposed the poses and paths, and r²SCAN+rVV10 refined the lowest, so it gives the structures, bond lengths and charges. The other functionals' energies are single points on those structures, with hybrids only where the slab has a gap. A lower pose or path may exist, and only a few sorts of first reaction were searched.", "known_errors": "Such calculations failed our test of whether they predict a measured selectivity. A kinetic rule, which we fixed beforehand, turned their energies into a call of growth on one surface, on the other, or with no selectivity. It was right for 22 of 50 published cases (44%), where always saying “no selectivity” is right for 25. Of the 25 selective cases it got 6 and had 3 backwards, and it called 9 of the other 25 selective. Where all the functionals agreed it was right for 19 of 38. On 24 further cases it got 11, as does that same guess. This tests the slabs, the energies and that rule together, and says nothing of any one energy's accuracy. The simpler comparisons of rates that are given here weren't tested themselves, and neither they nor the methods' agreement should be read as a forecast of whether or where a film grows. Each surface is one small, ideal patch, which is taken to stay as it is. A rate is that of the most reactive site that was found, however scarce, so a face with few such sites can seem as reactive as one with many. Steps, grain boundaries, dirt, later reactions, the precursor's decomposition in the gas and the growth of nuclei are left out, so a ratio of first steps' rates isn't a film's selectivity. This method's transition states missed our check against measurements: r²SCAN+rVV10 put 18 of 19, mostly of small molecules on silicon and metals, lower against the gas than experiments do, and was off by 0.38 eV on average (76% of their mean size, or 3.7 decades in a rate at 250 °C), and rev-vdW-DF2 by 0.30 eV (59%). A second check judged r²SCAN+rVV10's mean errors by pass marks that we fixed beforehand. Its measurements are mostly of small molecules, and its desorptions mostly of weakly bound ones, near 200 K. The 55 free-energy barriers to desorption from metals were 22% off, mostly too high, which passes, but is no better than guessing one value for all (rev-vdW-DF2 was 30% off, mostly too low, and misses). Without Au and Ag r²SCAN+rVV10's error is 32%, which would miss. The 31 on bare oxides and graphite were 18% off, which passes (rev-vdW-DF2 was 29% off, and misses). The 20 prefactors of desorption were 1.5 decades off, mostly too high, which only just passes, but is no better than guessing one value for all. The 16 free-energy barriers to a first reaction on metals were 26% off, mostly too low, which misses (rev-vdW-DF2 was 26% off, mostly too low, and misses). The 14 free-energy barriers to a layer's decomposition on metals were 51% off, mostly too high, which misses, and is no better than guessing one value for all (rev-vdW-DF2 was 50% off, and misses). The worst was four times too high, in a perfect layer that left its fragments no free site, and 3 more layers gave no value. The 10 chances that a precursor reacts at a collision were 4.2 decades off, too high in 8, which misses, and is no better than guessing one value for all (rev-vdW-DF2 was 4.0 decades off, too high in 8, and misses). About half of those references are our estimates from the dose that saturates a face, whereas the calculation is for its best site. The 12 chances that H₂ or CH₄ reacts at a collision with a metal were 1.6 decades off, too high in 12, which passes (rev-vdW-DF2 was 1.0 decades off, too high in 10, and passes). The 43 full layers' densities were 27% off, which misses. On metals the outcome was right for 42 of 43 molecules that react on heating, and 18 of 27 that leave whole, which misses. Another 5 of its slowest cases hadn't ended. No rate was checked for a precursor of Mo, Ru or Hf, on a native oxide, or for any precursor on a layer. Our oxidised TiN ends in a closed, ordered layer, in which each O is bonded to three Ti, with no terminal OH or open Ti. In r²SCAN+rVV10 at 250 °C, eight inhibitors reacted 3 to 26 decades more slowly on it than on our amorphous TiO₂, so a real, disordered oxide on TiN may be far more reactive. The SiO₂ slab isn't in its lowest form. The values here count from the slab as it was prepared, unless they say otherwise.", "definitions": "Energies are electronic ones, in eV, with no zero-point term. A binding energy, a top and a reaction energy count from the surface and the molecule apart, and are negative where they lie lower. A reaction's top is its highest saddle, or what stands in for one, and its products may lie higher still. Its barrier is that top above the whole molecule's bound state, as it's given. No barrier was searched between that state and the gas or a path's start, so the desorption barrier is taken as the binding's size. A reaction's values are those of the site where its path was followed, and its product may lie lower at another. A table of the fastest reaction's rates takes each method's own fastest at each temperature. A star marks what is bound to the surface, and ·H a molecule or ligand that has taken up a hydrogen.", "rates": {"about": "Rates are by transition-state theory, from each named method's energies on r²SCAN+rVV10's structures, with a value for each temperature. The spread is the range of the methods' logarithms. rev-vdW-DF2 and optB88-vdW are close kin, so their agreement shows little. Gases are ideal, with their translation, rigid rotation, symmetry number and spin. Calculated vibrations are r²SCAN+rVV10's harmonic ones, of the whole molecule and of the surface's light atoms that it engages. A small imaginary one counts as real, and any under 50 cm⁻¹ is raised to that. Estimated vibrations come from a rule of ours, which turns a gas's rigid motions into soft vibrations and is fitted to calculated ones, so their prefactors are only typical ones. On 919 calculated states, most of them outside that fit, it misses the free energy's thermal part by 12% on average (about 13-fold in a rate at 280 °C), and by far more with bulky ligands, so it's shifted to match a like calculated state where there is one. Where H₂ meets a precursor's fragment, the estimate for a top or an added product is instead the median of the like calculated ones, which misses those by 7% on average. Every site is taken to cover 0.2 nm², to match the calculated one, to ignore its neighbours and to trap each molecule that strikes it while it's empty. Desorption follows from that by detailed balance. “At once” marks a constant over kT/h, about 10¹³ s⁻¹, where this theory fails and no spread is given. A reaction's rate is how fast an unreacted site is converted for good, if that were its only reaction. A product can fall back until its by-product leaves, or until a further step uses it up, which is assumed to take a second. Only the time that a site spends unreacted is counted, so a rate can exceed that step's. The rate includes the wait for a molecule, so it can't exceed the collisions, and methods that all reach that limit may still differ on the barrier. Tunnelling, other conformers and a weakly bound molecule's free gliding are left out, so the spread isn't the whole error. These are single steps on an ideal face, and not rates of growth.", "celsius": [150, 250, 350], "pressures_Pa": {"co-reactant": 100}}, "surfaces": {"oxidised TiN": {"is": "TiN(111), with a full layer of O in the places of the next N, and H on one O in three", "note": "The full, ordered layer is an idealised ending.", "work_function_eV": {"r²SCAN+rVV10": 3.53}}, "SiO₂": {"is": "amorphous SiO₂ with 4.1 OH per nm²", "note": "This is one patch of 1.5 nm² of one glass, whose sites differ from each other and from other patches'. It has strained small rings, and hollows about 5 Å deep.", "slab's_band_edges_from_the_vacuum_eV": {"r²SCAN+rVV10": {"highest_filled": -8.15, "lowest_empty": -1.93}, "HSE06-D3(BJ)": {"highest_filled": -9.09, "lowest_empty": -1.75}}}}, "precursor_on_the_clean_surfaces": {"oxidised TiN": {"cell": "0.93 nm², 112 atoms before the gas, 3×3 k-points and 540 eV", "whole_molecule": {"held_by": "1 hydrogen bond between its N and the face's H", "shortest_distances_Å": {"its N to the face's H": 1.54}, "bader_charge_of_the_bound_molecule_e": 0.09, "binding_energy_eV": {"r²SCAN+rVV10": -1.35, "rev-vdW-DF2": -1.23, "optB88-vdW": -1.47, "spread": "0.24 eV (18%)"}, "vibrations": "calculated", "desorption": {"log10_prefactor_per_second_at_250_C": 18.7, "log10_rate_constant_per_second": {"r²SCAN+rVV10": [3.5, 6.4, 8.3], "rev-vdW-DF2": [4.9, 7.5, 9.3], "optB88-vdW": [2.0, 5.2, 7.4], "spread": [2.9, 2.3, 1.9]}}}, "fastest_reaction_by_r²SCAN+rVV10_at_250_C": {"equation": "O–H* + Ru(EtCp)(NC₄H₄) → O–Ru(EtCp)* + pyrrole", "doubts": ["Some of these results are doubtful; see the notes after them."], "sort": "exchange of its NC₄H₄ with the face's O–H", "lengths_at_its_top_Å": {"O–H, parting": 4.07, "H–N, forming": 1.01, "Ru–O, forming": 2.34}, "reaction_energy_with_the_by_product_in_the_gas_eV": {"r²SCAN+rVV10": -0.16, "rev-vdW-DF2": -0.06, "optB88-vdW": -0.3, "spread": "0.24 eV (150%)"}, "vibrations": "calculated", "log10_prefactor_per_second_at_250_C": 13.6, "notes_on_the_results": {"doubts": ["Its saddle is DFT's version of a proposed path's top, and wasn't joined to the reactants and the product, so a higher one may lie on the way."]}}, "other_reactions": [{"equation": "O–H* + Ru(EtCp)(NC₄H₄) → O–Ru(NC₄H₄)* + EtCpH", "r²SCAN+rVV10": {"reaction_energy_with_the_by_product_in_the_gas_eV": 1.23}}]}, "SiO₂": {"cell": "1.45 nm², 101 atoms before the gas, 1×1 k-points and 540 eV", "whole_molecule": {"held_by": "2 hydrogen bonds between its N and the face's H", "shortest_distances_Å": {"its N to the face's H": 1.61}, "bader_charge_of_the_bound_molecule_e": 0.1, "binding_energy_eV": {"r²SCAN+rVV10": -1.49, "rev-vdW-DF2": -1.44, "optB88-vdW": -1.76, "HSE06-D3(BJ)": -1.63, "ωB97M-V": -1.49, "spread": "0.32 eV (21%)"}, "vibrations": "calculated", "desorption": {"log10_prefactor_per_second_at_250_C": 18.8, "log10_rate_constant_per_second": {"r²SCAN+rVV10": [2.0, 5.2, 7.4], "rev-vdW-DF2": [2.6, 7.8], "optB88-vdW": [-1.1, 2.7, 5.3], "HSE06-D3(BJ)": [0.4, 3.9, 6.3], "ωB97M-V": [2.0, 5.3, 7.4]}}}, "fastest_reaction_by_r²SCAN+rVV10_at_250_C": {"equation": "O–H* + Ru(EtCp)(NC₄H₄) → O–Ru(EtCp)* + pyrrole", "doubts": ["Its rate, and any one energy for its whole equation, let the by-product leave as the product takes its settled form, which has more bonds to the face. No barrier to that was searched for, so the rate is an upper limit."], "sort": "exchange of its NC₄H₄ with the face's O–H", "lengths_at_its_top_Å": {"O–H, parting": 1.65, "H–N, forming": 1.05, "Ru–O, forming": 2.64}, "reaction_energy_with_the_by_product_in_the_gas_eV": {"r²SCAN+rVV10": 0.42, "rev-vdW-DF2": 0.45, "optB88-vdW": 0.11, "HSE06-D3(BJ)": 0.37, "ωB97M-V": 0.42, "spread": "0.34 eV (81%)"}, "vibrations": "calculated", "log10_prefactor_per_second_at_250_C": 12.6, "notes_on_the_results": {"doubts": ["A path with a saddle 0.73 eV lower was passed over, for its poorer product or its other stages."]}}, "other_reactions": [{"equation": "O–H* + Ru(EtCp)(NC₄H₄) → O–Ru(NC₄H₄)* + EtCpH", "doubts": ["Its rate, and any one energy for its whole equation, let the by-product leave as the product takes its settled form, which has more bonds to the face. No barrier to that was searched for, so the rate is an upper limit.", "Some of these results are doubtful; see the notes after them."], "r²SCAN+rVV10": {"reaction_energy_with_the_by_product_in_the_gas_eV": 1.74}, "notes_on_the_results": {"doubts": ["Another proposed path, which might be lower, came to nothing in DFT."]}}]}}, "co_reactant_on_the_clean_surface": {"oxidised TiN": {"cell": "0.93 nm², 112 atoms before the gas, 3×3 k-points and 540 eV", "whole_molecule": {"held_by": "no bond or hydrogen bond, going by distances", "shortest_distances_Å": {"its H to the face's H": 2.23}, "bader_charge_of_the_bound_molecule_e": 0.0, "binding_energy_eV": {"r²SCAN+rVV10": -0.08, "rev-vdW-DF2": -0.08, "optB88-vdW": -0.1, "spread": "0.02 eV"}, "vibrations": "calculated", "desorption": {"log10_prefactor_per_second_at_250_C": 12.7, "log10_rate_constant_per_second": {"r²SCAN+rVV10": [12.8, 12.8, 12.8], "rev-vdW-DF2": [12.8, 12.8, 12.8], "optB88-vdW": [12.6, 12.6, 12.6], "spread": [0.2, 0.2, 0.2]}}}, "fastest_reaction_by_r²SCAN+rVV10_at_250_C": {"equation": "OH* + H₂ → H* + H₂O", "sort": "condensation of its H–H with the face's O–H group", "lengths_at_its_top_Å": {"H–H, parting": 1.14, "H–O, forming": 1.04, "Ti–H, forming": 1.76}, "barrier_eV": {"r²SCAN+rVV10": 2.64, "rev-vdW-DF2": 2.62, "optB88-vdW": 2.71, "spread": "0.09 eV (3%)"}, "top_eV": {"r²SCAN+rVV10": 2.56, "rev-vdW-DF2": 2.54, "optB88-vdW": 2.6, "spread": "0.06 eV (2%)"}, "reaction_energy_with_the_by_product_in_the_gas_eV": {"r²SCAN+rVV10": 1.66, "rev-vdW-DF2": 1.53, "optB88-vdW": 1.62, "spread": "0.13 eV (8%)"}, "desorption_barrier_of_the_by_product_eV": {"r²SCAN+rVV10": 0.65, "rev-vdW-DF2": 0.59, "optB88-vdW": 0.62, "spread": "0.06 eV (9%)"}, "vibrations": "calculated", "log10_prefactor_per_second_at_250_C": 10.5}, "log10_rate_of_the_fastest_reaction_per_site_per_second": {"r²SCAN+rVV10": [-27.7, -21.6, -17.6], "rev-vdW-DF2": [-27.4, -21.4, -17.4], "optB88-vdW": [-28.1, -22.0, -17.9], "spread": [0.7, 0.6, 0.5]}, "other_reactions": [{"equation": "H₂ → H* + H*", "r²SCAN+rVV10": {"top_eV": 2.7, "reaction_energy_eV": 1.2}}]}}, "comparison": {"about": "These are calculated steps on ideal slabs, and no forecast of whether or where a film grows, even where the methods agree. A rule that we built on such steps called 22 of 50 published cases of selective deposition rightly (44%), where always saying “no selectivity” gets 25. What follows comes from the same states as the rates above. The precursor's uptake is how often an empty site gains it for at least a second. Where the bound molecule stays that long, every collision is assumed to count, less any that a calculated saddle before that state turns back. Otherwise it's the collisions times the chance of its likeliest reaction that leaves its central atom there. It has a range where a product can fall back or carry that atom off, or where the whole molecule, if it ignored its neighbours, would fill most sites but leaves within a second, as the further step that uses that state up takes a second or no time. Where r²SCAN+rVV10 has a by-product leave within that second, its calculated exit is the further step, and gives no range.", "log10_of_the_precursor's_uptake_on_oxidised TiN_over_that_on_SiO₂": {"r²SCAN+rVV10": ["-9.0 to 5.6"], "rev-vdW-DF2": ["-10.8 to -4.9", -4.9, -4.8], "optB88-vdW": ["-5.9 to 0.0", "-5.7 to -4.1", -4.1]}, "at_250_C": "By r²SCAN+rVV10, on oxidised TiN the precursor is taken up by reacting (O–H* + Ru(EtCp)(NC₄H₄) → O–Ru(EtCp)* + pyrrole), at about 10^-4 s⁻¹. On oxidised TiN part of that reaction's way has no calculated top, so the rate may be too high. On SiO₂ the precursor is taken up by reacting (O–H* + Ru(EtCp)(NC₄H₄) → O–Ru(EtCp)* + pyrrole), at about 10^0 s⁻¹. On SiO₂ part of that reaction's way has no calculated top, so the rate may be too high. On SiO₂ that reaction may have an easier way than the one that is given, so the rate may be too low. Its calculated uptake is at least tenfold faster on SiO₂ by all 3 methods."}, "run_times": {"about": "Measured hours of all the calculations that this pair draws on, most of which other records share. A card is a GPU.", "programs": ["dft", "dft", "PET-MAD-S 1.6.0", "dft-python", "simple-dftd3 1.7"], "r²SCAN+rVV10": {"core_hours": 2552.12}, "rev-vdW-DF2": {"core_hours": 71.25}, "optB88-vdW": {"core_hours": 89.14}, "HSE06-D3(BJ)": {"core_hours": 53.7}, "ωB97M-V": {"core_hours": 298.14, "card_hours": 0.01}, "searches, and other runs": {"core_hours": 512.23, "card_hours": 0.16}}}